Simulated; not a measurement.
{"formula": "Y8SbP3Te4", "space_group": "R-3m", "property": "optical response and colour of a metal", "method": {"name": "r²SCAN+rVV10", "program": "dft", "known_error": "In our tests on 21 metals, its reflectance near 633 nm missed the measured one by 4 percentage points in the median, but by 19 to 28 in copper, TiN and AuAl₂, and in an earlier test by 38 in VN."}, "notes": ["The spectrum is that of independent particles, without local fields or spin–orbit coupling. The free electrons' damping isn't calculated, but taken as 0.1 eV. The transitions between bands are smeared by 0.1 eV, and their lifetimes, which would smooth peaks and dips, are left out.", "A reflectance is a flat surface's at normal incidence, and the colour is that of its mirror reflection in daylight. They and ε are means over polarisations. The film is free-standing and has that mean ε, and the sunlight is AM1.5G. The sphere is far smaller than the wavelength, and a value for a range is a mean over photon energy. The dip is the lowest clear local minimum from 390 to 750 nm, and its place is only rough.", "The lowest plasmon is taken as the first energy at which ε₁ rises through zero with an ε₂ under 2, or under 5 if that zero is sharp. The strongest peak of energy loss can lie far higher. Over 8 eV ε₁ often grazes zero, so the plasmon can be many eV wide, and another zero could have counted. Its energy hasn't been tested against measurement."], "structure": {"cell": {"a": 8.361, "c": 21.121}, "sites": [["Y", "6c", 0, 0, 0.2633], ["Y", "18h", 0.1585, 0.8415, 0.594], ["Sb", "3a", 0, 0, 0], ["P", "9e", 0.5, 0, 0], ["Te", "3b", 0, 0, 0.5], ["Te", "9d", 0.5, 0, 0.5]], "relaxed_in": "r²SCAN+rVV10", "starting_structure": "a calculated one from the Alexandria database"}, "values": {"unscreened_plasma_energy_of_free_electrons_eV": 3.3, "least_unscreened_plasma_energy_over_polarisations_eV": 2.45, "polarisation_of_plasmon_and_onset": "across c", "lowest_plasmon_eV": 16.06, "interband_onset_eV": null, "reflectance_percent": {"450 nm": 29, "550 nm": 28, "633 nm": 27, "650 nm": 26}, "permittivity_at_633_nm": {"ε1": 6.6, "ε2": 5.4}, "dip_in_reflectance": {"wavelength_nm": 740, "reflectance_percent": 20}, "interband_ε2": {"0.5 eV": 21, "0.75 eV": 4.7, "1 eV": 3.5, "1.25 eV": 4.4, "1.5 eV": 5.5, "2 eV": 5.4, "3 eV": 7.1, "5 eV": 9.4}, "colour_CIELAB": {"L*": 60, "a*": -1, "b*": -3, "C*": 3}, "sunlight_absorbed_by_an_opaque_piece_percent": 63, "daylight_through_a_10_nm_film_percent": 53, "width_of_hyperbolic_range_eV": 0.25, "absorption_of_a_small_sphere_in_water_um2_per_um3": {"400 to 700 nm": 11, "700 to 1350 nm": 14}, "mean_interband_ε2_from_800_to_2500_nm": 6.0}, "ground_state": {"method": "r²SCAN+rVV10", "program": "dft", "energy_above_hull_meV_per_atom": 29, "magnetic_order": "none"}, "notes_on_the_results": {"notes": ["The free electrons' plasma energy is 3.30 eV (3.6 across c and 2.4 along c). The plasmon is given for light polarised across c, where the crystal conducts best. That polarisation's ε₁ first rises through zero at 1.45 eV, but with an ε₂ of 3.7 that is too damped to count as a plasmon. With such a loss a zero counts only if its width is under a fifth of its energy, and this one's width is 0.62 eV. The lowest zero that is sharp, or has little loss, is the plasmon at 16.06 eV. By axis, the lowest plasmons are: none under 8 eV (a zero at 1.45 eV is too damped) across c and 0.86 eV along c.", "Up to 8 eV, the mean ε₂ of the transitions between bands has local peaks of 6.1 at 1.4 eV and 11 at 4.6 eV. For light polarised across c, the ε₂ of the transitions between bands is already over 1 at 0.3 eV, the lowest energy that is looked at, so no onset is given. A clear window, in which it stays under 1 just above the plasmon, is looked for only where the plasmon lies under 5 eV.", "At 633 nm, depending on the polarisation, it reflects 24% across c and 31% along c, a contrast of 7 points.", "Between 0.5 and 5 eV, a small sphere of it in water absorbs with its most prominent peak at 1.22 eV, where its cross-section for each volume is 22 μm² per μm³ and ε is −3.3 + 4.1i for the polarisation that absorbs most. By 5 eV that cross-section has risen further, to 42. The sphere's plasmon needs ε₁ near −3.5 and a small ε₂.", "From 0.93 eV to 1.18 eV the crystal is hyperbolic: ε₁ is negative for one polarisation and positive for another, and in both larger in size than ε₂. The loss matters least at 0.97 eV, where ε is −11 + 6.2i across c and 4.0 + 2.2i along c. Its lower end is set by the positive ε₁, and just beyond it ε is 2.3 + 2.4i along c. Its upper end is set by the negative ε₁, and just beyond it ε is −4.0 + 4.1i across c."]}, "run_times": {"this_property": ["r²SCAN+rVV10 single point with independent-particle optics (16 atoms, 162 k-points, 81-point k-mesh for the optics, 249 bands, k·p interpolation between the k-points): 46 s on 16 vCPUs (AMD EPYC)."]}}